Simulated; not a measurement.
{"formula": "Ba3Au3Zn2", "space_group": "Cmcm", "property": "Bader charges", "method": {"name": "r²SCAN, with Bader's analysis of the density", "program": "our DFT code", "known_error": "In our tests on over 100 crystals, our DFT code's and VASP's mean charges of an element differed by 0.01 e in the median, and by about 0.3 e at most, in perchlorates, where our DFT code's match a calculation with all the electrons."}, "notes": ["Sites are numbered by element in the order of the structure's list, and are given only where an element's atoms differ by 0.05 e or more.", "A Bader charge is not an oxidation state: in a salt it's usually smaller, and in an alloy it also counts how the atoms share the space.", "Our own script averages the atoms' charges, and gives any maximum of the density on a bond between two like atoms of a non-metal or metalloid to those atoms.", "Electrons between the atoms, as in an electride, count as an atom's unless the density has a maximum there.", "The values leave out spin–orbit coupling."], "values": {"mean_charges_e": {"Ba": 1.23, "Au": -1.16, "Zn": -0.11}, "charges_of_unlike_sites_e": {"Ba1": 1.18, "Ba2": 1.26, "Au1": -1.32, "Au2": -1.08}, "mean_basin_volumes_Å3": {"Ba": 29.4, "Au": 34.8, "Zn": 22.0}}, "structure": {"cell": {"a": 4.625, "b": 12.026, "c": 17.039}, "sites": [["Ba", "4c", 0, 0.0824, 0.25], ["Ba", "8f", 0, 0.3741, 0.092], ["Au", "4c", 0, 0.7815, 0.25], ["Au", "8f", 0, 0.0924, 0.0559], ["Zn", "8f", 0, 0.334, 0.6134]], "relaxed_in": "r²SCAN", "starting_structure": "a calculated one from the Alexandria database"}, "ground_state": {"method": "r²SCAN", "program": "our DFT code", "energy_above_hull_meV_per_atom": 26, "magnetic_order": "none"}, "run_times": {"this_property": ["Our DFT code, r²SCAN single point with Bader charges (16 atoms, 192 k-points): 19 s on 16 vCPUs (AMD EPYC)."]}}